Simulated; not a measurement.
{"material": "amorphous Zr₀.₉Ba₀.₁O₁.₃₈N₀.₃₅ on GaN", "family": "amorphous insulators on GaN and silicon carbide", "design": {"channel": "GaN", "host": "Zr", "guest": "Ba", "share": 0.1, "nitrogen": 0.2}, "what": "one periodic stack of amorphous Zr₀.₉Ba₀.₁O₁.₃₈N₀.₃₅ and GaN(0001), with two interfaces", "formula": "Ba4Ga120Zr36H18N136O61", "method": "Quenched from the melt with the learned potential PET-MAD, and partly relaxed in r²SCAN with the channel's inner planes held. The barriers use this stack's line-up, HSE06 edges for the channel, and dielectric-dependent PBE0 edges for the vibrating glass. The channel is two mirrored halves, whose backs are capped with hydrogen and face each other across a gap.", "check_against_measurements": {"summary": "Barriers for holes were compared with 18 photoemission values from three groups, mostly of simple oxides on GaN. A change of insulator within one group's values was 0.63 eV off, against 1.03 eV for predicting no change, but among the metal oxides alone it was hardly better than predicting no change. Barriers for electrons failed the same check (1.6 eV off, no better than no change), and oxynitrides, the interface's own dipole and the other properties are unchecked.", "properties": {"barrier for holes": {"bar": "missed, with an error in a change of 0.63 eV, where 0.5 was allowed and predicting no change gives 1.03", "least_change_taken_as_resolved": "0.65 eV"}}, "failed": {"barrier for electrons": "an error in a change of 1.63 eV, against a bar of 0.50 and 1.60 for predicting no change"}}, "known_limit": "Against 12 measured cases on GaN and SiC, ten of this method's conduction edges were within about 0.8 eV, as often high as low. MgO's was about 3 eV too low, and that of an oxide of Al and Ti 1.5 eV too high. So a change in the barrier for electrons between insulators was no better than predicting none.", "caveats": ["By our own rule, a cell is partly crystallised if its cations' strongest Bragg peak is over half a perfect crystal's. Glassy ones have 0.15 to 0.4 of it, and some lie between.", "The hybrid's gaps of these glasses can miss those of real films by about 2 eV either way. Silica's is 9.9 eV against a measured 8.9 (Afanas'ev and Stesmans, 2000), and MgO's barriers on GaN are 2.3 eV for holes and 0.1 for electrons, against a measured 1.2 and 2.8 (Supardan and colleagues, 2019)."], "against_photoemission": "This very pair wasn't compared. In the check's ZrO₂ on GaN, the insulator's conduction edge over the channel's valence edge is 0.32 eV below one group's measured value, and the barrier for holes is 0.75 eV above one group's measured value. Nitrogen moves the valence edge, and this design may miss by another amount.", "quench_ps": 13.8, "partly_crystallised": false, "strongest_bragg_peak_of_the_cations": 0.316, "barriers_ev": {"electrons": 1.348, "holes": 0.026}, "r2scan_gap_at_one_k_point_ev": 1.725, "largest_force_left_ev_angstrom": 0.045, "structure_from_learned_potential": {"lattice_angstrom": [[9.567, 5.524, 0.0], [-9.567, 5.524, 0.0], [0.0, 0.0, 46.745]], "sites_fractional": [["Ga", 0.0053, 0.5102, 0.602], ["Ga", 0.1697, 0.8401, 0.6016], ["Ga", 0.0083, 0.0113, 0.5984], ["Ga", 0.1732, 0.3391, 0.5923], ["Ga", 0.3325, 0.6657, 0.6007], ["Ga", 0.3457, 0.1747, 0.5975], ["Ga", 0.5077, 0.5062, 0.6032], ["Ga", 0.6762, 0.8427, 0.6003], ["Ga", 0.5027, 0.0025, 0.6006], ["Ga", 0.6737, 0.3385, 0.6016], ["Ga", 0.8396, 0.672, 0.5982], ["Ga", 0.8377, 0.1761, 0.5982], ["N", 0.1697, 0.6731, 0.587], ["N", 0.3363, 0.0022, 0.5863], ["N", 0.1772, 0.1739, 0.5846], ["N", 0.3419, 0.5041, 0.5857], ["N", 0.5036, 0.8341, 0.5883], ["N", 0.5114, 0.3442, 0.5867], ["N", 0.6715, 0.6741, 0.5869], ["N", 0.8389, 0.0089, 0.586], ["N", 0.669, 0.1703, 0.5863], ["N", 0.8376, 0.5029, 0.5864], ["N", 0.005, 0.8429, 0.5862], ["N", 0.0068, 0.3433, 0.5866], ["Ga", 0.1666, 0.6675, 0.5452], ["Ga", 0.3332, 0.9991, 0.5446], ["Ga", 0.168, 0.1661, 0.5429], ["Ga", 0.3371, 0.5027, 0.5439], ["Ga", 0.5005, 0.8336, 0.5453], ["Ga", 0.5027, 0.3361, 0.5449], ["Ga", 0.6668, 0.6673, 0.545], ["Ga", 0.8335, 0.0004, 0.5442], ["Ga", 0.666, 0.1673, 0.5446], ["Ga", 0.8334, 0.4996, 0.5448], ["Ga", 0.0011, 0.8342, 0.5445], ["Ga", 0.9994, 0.3352, 0.5438], ["N", 0.0, 0.5, 0.531], ["N", 0.1667, 0.8333, 0.531], ["N", 0.0, 0.0, 0.531], ["N", 0.1667, 0.3333, 0.531], ["N", 0.3333, 0.6667, 0.531], ["N", 0.3333, 0.1667, 0.531], ["N", 0.5, 0.5, 0.531], ["N", 0.6667, 0.8333, 0.531], ["N", 0.5, 0.0, 0.531], ["N", 0.6667, 0.3333, 0.531], ["N", 0.8333, 0.6667, 0.531], ["N", 0.8333, 0.1667, 0.531], ["Ga", 0.0, 0.5, 0.4891], ["Ga", 0.1667, 0.8333, 0.4891], ["Ga", 0.0, 0.0, 0.4891], ["Ga", 0.1667, 0.3333, 0.4891], ["Ga", 0.3333, 0.6667, 0.4891], ["Ga", 0.3333, 0.1667, 0.4891], ["Ga", 0.5, 0.5, 0.4891], ["Ga", 0.6667, 0.8333, 0.4891], ["Ga", 0.5, 0.0, 0.4891], ["Ga", 0.6667, 0.3333, 0.4891], ["Ga", 0.8333, 0.6667, 0.4891], ["Ga", 0.8333, 0.1667, 0.4891], ["N", 0.1667, 0.6667, 0.4754], ["N", 0.3333, 1.0, 0.4754], ["N", 0.1667, 0.1667, 0.4754], ["N", 0.3333, 0.5, 0.4754], ["N", 0.5, 0.8333, 0.4754], ["N", 0.5, 0.3333, 0.4754], ["N", 0.6667, 0.6667, 0.4754], ["N", 0.8333, 1.0, 0.4754], ["N", 0.6667, 0.1667, 0.4754], ["N", 0.8333, 0.5, 0.4754], ["N", 0.0, 0.8333, 0.4754], ["N", 1.0, 0.3333, 0.4754], ["Ga", 0.1667, 0.6667, 0.4335], ["Ga", 0.3333, 1.0, 0.4335], ["Ga", 0.1667, 0.1667, 0.4335], ["Ga", 0.3333, 0.5, 0.4335], ["Ga", 0.5, 0.8333, 0.4335], ["Ga", 0.5, 0.3333, 0.4335], ["Ga", 0.6667, 0.6667, 0.4335], ["Ga", 0.8333, 1.0, 0.4335], ["Ga", 0.6667, 0.1667, 0.4335], ["Ga", 0.8333, 0.5, 0.4335], ["Ga", 0.0, 0.8333, 0.4335], ["Ga", 1.0, 0.3333, 0.4335], ["N", 0.0, 0.5, 0.4199], ["N", 0.1667, 0.8333, 0.4199], ["N", 0.0, 0.0, 0.4199], ["N", 0.1667, 0.3333, 0.4199], ["N", 0.3333, 0.6667, 0.4199], ["N", 0.3333, 0.1667, 0.4199], ["N", 0.5, 0.5, 0.4199], ["N", 0.6667, 0.8333, 0.4199], ["N", 0.5, 0.0, 0.4199], ["N", 0.6667, 0.3333, 0.4199], ["N", 0.8333, 0.6667, 0.4199], ["N", 0.8333, 0.1667, 0.4199], ["Ga", 0.0, 0.5, 0.378], ["Ga", 0.1667, 0.8333, 0.378], ["Ga", 0.0, 0.0, 0.378], ["Ga", 0.1667, 0.3333, 0.378], ["Ga", 0.3333, 0.6667, 0.378], ["Ga", 0.3333, 0.1667, 0.378], ["Ga", 0.5, 0.5, 0.378], ["Ga", 0.6667, 0.8333, 0.378], ["Ga", 0.5, 0.0, 0.378], ["Ga", 0.6667, 0.3333, 0.378], ["Ga", 0.8333, 0.6667, 0.378], ["Ga", 0.8333, 0.1667, 0.378], ["N", 0.1667, 0.6667, 0.3643], ["N", 0.3333, 1.0, 0.3643], ["N", 0.1667, 0.1667, 0.3643], ["N", 0.3333, 0.5, 0.3643], ["N", 0.5, 0.8333, 0.3643], ["N", 0.5, 0.3333, 0.3643], ["N", 0.6667, 0.6667, 0.3643], ["N", 0.8333, 1.0, 0.3643], ["N", 0.6667, 0.1667, 0.3643], ["N", 0.8333, 0.5, 0.3643], ["N", 0.0, 0.8333, 0.3643], ["N", 1.0, 0.3333, 0.3643], ["H", 0.3333, 1.0, 0.3425], ["H", 0.1667, 0.1667, 0.3425], ["H", 0.3333, 0.5, 0.3425], ["H", 0.5, 0.8333, 0.3425], ["H", 0.6667, 0.6667, 0.3425], ["H", 0.6667, 0.1667, 0.3425], ["H", 0.8333, 0.5, 0.3425], ["H", 0.0, 0.8333, 0.3425], ["H", 1.0, 0.3333, 0.3425], ["Ga", 0.9944, 0.4956, 0.0098], ["Ga", 0.1637, 0.8337, 0.9981], ["Ga", 0.9932, 0.9972, 0.9991], ["Ga", 0.1576, 0.3314, 0.9988], ["Ga", 0.3333, 0.6661, 0.0002], ["Ga", 0.3273, 0.1648, 0.9995], ["Ga", 0.4977, 0.4972, 0.0009], ["Ga", 0.6611, 0.832, 0.9997], ["Ga", 0.498, 0.999, 0.9987], ["Ga", 0.6598, 0.3254, 0.0018], ["Ga", 0.8274, 0.6651, 0.9994], ["Ga", 0.8266, 0.1619, 0.0001], ["N", 0.1632, 0.6655, 0.0132], ["N", 0.3307, 0.9982, 0.0127], ["N", 0.1591, 0.1645, 0.0134], ["N", 0.3292, 0.4974, 0.0132], ["N", 0.4963, 0.8331, 0.0139], ["N", 0.4952, 0.3293, 0.0143], ["N", 0.6624, 0.6654, 0.0138], ["N", 0.8284, 0.9961, 0.0138], ["N", 0.6616, 0.162, 0.0147], ["N", 0.8273, 0.4982, 0.0139], ["N", 0.9955, 0.8304, 0.0128], ["N", 0.9934, 0.3287, 0.0154], ["Ga", 0.1691, 0.6696, 0.0563], ["Ga", 0.3339, 0.0004, 0.0548], ["Ga", 0.1657, 0.1661, 0.0551], ["Ga", 0.3327, 0.4994, 0.0552], ["Ga", 0.5005, 0.8343, 0.0554], ["Ga", 0.4985, 0.3324, 0.0558], ["Ga", 0.666, 0.667, 0.0555], ["Ga", 0.833, 0.9991, 0.0554], ["Ga", 0.6659, 0.1652, 0.0558], ["Ga", 0.8302, 0.5001, 0.0567], ["Ga", 0.9998, 0.8336, 0.0549], ["Ga", 0.9996, 0.33, 0.057], ["N", 0.0, 0.5, 0.0693], ["N", 0.1667, 0.8333, 0.0693], ["N", 0.0, 0.0, 0.0693], ["N", 0.1667, 0.3333, 0.0693], ["N", 0.3333, 0.6667, 0.0693], ["N", 0.3333, 0.1667, 0.0693], ["N", 0.5, 0.5, 0.0693], ["N", 0.6667, 0.8333, 0.0693], ["N", 0.5, 0.0, 0.0693], ["N", 0.6667, 0.3333, 0.0693], ["N", 0.8333, 0.6667, 0.0693], ["N", 0.8333, 0.1667, 0.0693], ["Ga", 0.0, 0.5, 0.1111], ["Ga", 0.1667, 0.8333, 0.1111], ["Ga", 0.0, 0.0, 0.1111], ["Ga", 0.1667, 0.3333, 0.1111], ["Ga", 0.3333, 0.6667, 0.1111], ["Ga", 0.3333, 0.1667, 0.1111], ["Ga", 0.5, 0.5, 0.1111], ["Ga", 0.6667, 0.8333, 0.1111], ["Ga", 0.5, 0.0, 0.1111], ["Ga", 0.6667, 0.3333, 0.1111], ["Ga", 0.8333, 0.6667, 0.1111], ["Ga", 0.8333, 0.1667, 0.1111], ["N", 0.1667, 0.6667, 0.1248], ["N", 0.3333, 1.0, 0.1248], ["N", 0.1667, 0.1667, 0.1248], ["N", 0.3333, 0.5, 0.1248], ["N", 0.5, 0.8333, 0.1248], ["N", 0.5, 0.3333, 0.1248], ["N", 0.6667, 0.6667, 0.1248], ["N", 0.8333, 1.0, 0.1248], ["N", 0.6667, 0.1667, 0.1248], ["N", 0.8333, 0.5, 0.1248], ["N", 0.0, 0.8333, 0.1248], ["N", 1.0, 0.3333, 0.1248], ["Ga", 0.1667, 0.6667, 0.1667], ["Ga", 0.3333, 1.0, 0.1667], ["Ga", 0.1667, 0.1667, 0.1667], ["Ga", 0.3333, 0.5, 0.1667], ["Ga", 0.5, 0.8333, 0.1667], ["Ga", 0.5, 0.3333, 0.1667], ["Ga", 0.6667, 0.6667, 0.1667], ["Ga", 0.8333, 1.0, 0.1667], ["Ga", 0.6667, 0.1667, 0.1667], ["Ga", 0.8333, 0.5, 0.1667], ["Ga", 0.0, 0.8333, 0.1667], ["Ga", 1.0, 0.3333, 0.1667], ["N", 0.0, 0.5, 0.1804], ["N", 0.1667, 0.8333, 0.1804], ["N", 0.0, 0.0, 0.1804], ["N", 0.1667, 0.3333, 0.1804], ["N", 0.3333, 0.6667, 0.1804], ["N", 0.3333, 0.1667, 0.1804], ["N", 0.5, 0.5, 0.1804], ["N", 0.6667, 0.8333, 0.1804], ["N", 0.5, 0.0, 0.1804], ["N", 0.6667, 0.3333, 0.1804], ["N", 0.8333, 0.6667, 0.1804], ["N", 0.8333, 0.1667, 0.1804], ["Ga", 0.0, 0.5, 0.2222], ["Ga", 0.1667, 0.8333, 0.2222], ["Ga", 0.0, 0.0, 0.2222], ["Ga", 0.1667, 0.3333, 0.2222], ["Ga", 0.3333, 0.6667, 0.2222], ["Ga", 0.3333, 0.1667, 0.2222], ["Ga", 0.5, 0.5, 0.2222], ["Ga", 0.6667, 0.8333, 0.2222], ["Ga", 0.5, 0.0, 0.2222], ["Ga", 0.6667, 0.3333, 0.2222], ["Ga", 0.8333, 0.6667, 0.2222], ["Ga", 0.8333, 0.1667, 0.2222], ["N", 0.1667, 0.6667, 0.2359], ["N", 0.3333, 1.0, 0.2359], ["N", 0.1667, 0.1667, 0.2359], ["N", 0.3333, 0.5, 0.2359], ["N", 0.5, 0.8333, 0.2359], ["N", 0.5, 0.3333, 0.2359], ["N", 0.6667, 0.6667, 0.2359], ["N", 0.8333, 1.0, 0.2359], ["N", 0.6667, 0.1667, 0.2359], ["N", 0.8333, 0.5, 0.2359], ["N", 0.0, 0.8333, 0.2359], ["N", 1.0, 0.3333, 0.2359], ["H", 0.3333, 1.0, 0.2578], ["H", 0.1667, 0.1667, 0.2578], ["H", 0.3333, 0.5, 0.2578], ["H", 0.5, 0.8333, 0.2578], ["H", 0.6667, 0.6667, 0.2578], ["H", 0.6667, 0.1667, 0.2578], ["H", 0.8333, 0.5, 0.2578], ["H", 0.0, 0.8333, 0.2578], ["H", 1.0, 0.3333, 0.2578], ["Zr", 0.4748, 0.8283, 0.9337], ["Zr", 0.4695, 0.785, 0.719], ["O", 0.8394, 0.9798, 0.9086], ["Zr", 0.9998, 0.6915, 0.6661], ["N", 0.3178, 0.7966, 0.7446], ["N", 0.1689, 0.1817, 0.9138], ["O", 0.8457, 0.7181, 0.6906], ["N", 0.2034, 0.7053, 0.8246], ["Zr", 0.3574, 0.5403, 0.6679], ["Zr", 0.6899, 0.9247, 0.8766], ["O", 0.155, 0.9794, 0.8033], ["O", 0.9793, 0.5115, 0.6415], ["O", 0.9081, 0.2625, 0.9071], ["O", 0.2875, 0.6037, 0.6373], ["O", 0.3347, 0.5126, 0.9108], ["O", 0.8412, 0.6728, 0.6376], ["Zr", 0.1906, 0.6139, 0.863], ["O", 0.7334, 0.8792, 0.6416], ["O", 0.8479, 0.7859, 0.7451], ["N", 0.2864, 0.0158, 0.8996], ["Ba", 0.1017, 0.5678, 0.9362], ["O", 0.8681, 0.0536, 0.851], ["O", 0.5366, 0.9202, 0.8478], ["Zr", 0.6497, 0.4652, 0.936], ["Zr", 0.6953, 0.1809, 0.9352], ["O", 0.1725, 0.1614, 0.8506], ["O", 0.1917, 0.982, 0.7505], ["O", 0.6634, 0.3188, 0.9623], ["O", 0.6453, 0.556, 0.7863], ["N", 0.597, 0.0208, 0.903], ["Zr", 0.0125, 0.0078, 0.8272], ["O", 0.3696, 0.3047, 0.7966], ["Zr", 0.5025, 0.1513, 0.6639], ["O", 0.678, 0.317, 0.6415], ["Zr", 0.203, 0.8271, 0.7871], ["Zr", 0.6917, 0.694, 0.6611], ["O", 0.0149, 0.6004, 0.884], ["N", 0.7147, 0.6242, 0.9051], ["O", 0.0461, 0.6541, 0.7651], ["N", 0.3349, 0.1105, 0.691], ["O", 0.2901, 0.6316, 0.7], ["Zr", 0.0126, 0.8984, 0.72], ["O", 0.8427, 0.8754, 0.7999], ["O", 0.7794, 0.2857, 0.7579], ["N", 0.1355, 0.3374, 0.959], ["O", 0.085, 0.1916, 0.8009], ["Zr", 0.9005, 0.6935, 0.881], ["N", 0.8283, 0.1654, 0.9607], ["Ba", 0.5586, 0.182, 0.8003], ["O", 0.9311, 0.8115, 0.8455], ["Zr", 0.4364, 0.4943, 0.7736], ["O", 0.4985, 0.4718, 0.9614], ["O", 0.0157, 0.0237, 0.6876], ["O", 0.4143, 0.4079, 0.8557], ["O", 0.3021, 0.1658, 0.9607], ["Zr", 0.6737, 0.3468, 0.8668], ["O", 0.0394, 0.0868, 0.6355], ["O", 0.3235, 0.7706, 0.8993], ["Zr", 0.2513, 0.3597, 0.8302], ["Zr", 0.1655, 0.9928, 0.9339], ["Zr", 0.4979, 0.5688, 0.8856], ["O", 0.6459, 0.82, 0.9601], ["O", 0.5056, 0.1252, 0.7458], ["Zr", 0.1363, 0.6364, 0.7258], ["O", 0.16, 0.8363, 0.9591], ["O", 0.2967, 0.3408, 0.7464], ["N", 0.5174, 0.5349, 0.6431], ["N", 0.7906, 0.2936, 0.8432], ["N", 0.1081, 0.4063, 0.8489], ["O", 0.857, 0.2008, 0.638], ["O", 0.9486, 0.517, 0.6956], ["O", 0.381, 0.6324, 0.8545], ["O", 0.3371, 0.6899, 0.9612], ["Zr", 0.8489, 0.3434, 0.6687], ["O", 0.4738, 0.3721, 0.9074], ["Zr", 0.3407, 0.9821, 0.7224], ["O", 0.6697, 0.9508, 0.7424], ["O", 0.4996, 0.0098, 0.6395], ["Zr", 0.7278, 0.6877, 0.8226], ["Zr", 0.6879, 0.1469, 0.728], ["O", 0.3056, 0.5167, 0.7986], ["Zr", 0.2021, 0.1589, 0.7711], ["N", 0.4836, 0.1777, 0.8591], ["Ba", 0.004, 0.4228, 0.7924], ["Zr", 0.8816, 0.0638, 0.662], ["Zr", 0.709, 0.8198, 0.7645], ["Zr", 0.4303, 0.9839, 0.8782], ["O", 0.6706, 0.2661, 0.6949], ["O", 0.5863, 0.7671, 0.9074], ["O", 0.5479, 0.7039, 0.6874], ["Zr", 0.3052, 0.3517, 0.9386], ["O", 0.3657, 0.1892, 0.6369], ["O", 0.6508, 0.739, 0.8558], ["N", 0.8833, 0.1976, 0.6954], ["O", 0.573, 0.735, 0.7994], ["O", 0.0431, 0.1054, 0.7415], ["Zr", 0.9808, 0.1625, 0.9345], ["Ba", 0.7661, 0.5162, 0.7358], ["Zr", 0.787, 0.8039, 0.9328], ["O", 0.5072, 0.9733, 0.7007], ["O", 0.0901, 0.4336, 0.7383], ["Zr", 0.3221, 0.2005, 0.8814], ["O", 0.9798, 0.8347, 0.9122], ["N", 0.1187, 0.8024, 0.7045], ["Zr", 0.4253, 0.7656, 0.8192], ["N", 0.2166, 0.3304, 0.6809], ["O", 0.4077, 0.9172, 0.7966], ["O", 0.7204, 0.3563, 0.9092], ["O", 0.9733, 0.9836, 0.9585], ["O", 0.5292, 0.6626, 0.7448], ["Zr", 0.9232, 0.2543, 0.8641], ["O", 0.5212, 0.005, 0.9586], ["Zr", 0.2135, 0.1545, 0.6662], ["O", 0.7965, 0.6444, 0.9601], ["O", 0.1408, 0.832, 0.6402], ["O", 0.7416, 0.5424, 0.8486], ["Zr", 0.0866, 0.2782, 0.7172]]}, "structure_after_r2scan": {"lattice_angstrom": [[9.567, 5.524, 0.0], [-9.567, 5.524, 0.0], [0.0, 0.0, 46.745]], "sites_fractional": [["Ga", 0.0045, 0.5082, 0.6024], ["Ga", 0.1689, 0.8382, 0.6019], ["Ga", 0.008, 0.0103, 0.5986], ["Ga", 0.1726, 0.338, 0.5936], ["Ga", 0.3316, 0.6632, 0.6009], ["Ga", 0.3449, 0.1726, 0.598], ["Ga", 0.507, 0.5042, 0.6033], ["Ga", 0.676, 0.8413, 0.6009], ["Ga", 0.5021, 0.0008, 0.6008], ["Ga", 0.6729, 0.3363, 0.6021], ["Ga", 0.839, 0.6707, 0.5985], ["Ga", 0.8369, 0.1741, 0.5986], ["N", 0.1692, 0.6715, 0.5871], ["N", 0.3358, 0.0006, 0.5863], ["N", 0.1773, 0.1733, 0.5848], ["N", 0.3415, 0.5024, 0.5857], ["N", 0.5031, 0.8322, 0.5884], ["N", 0.5107, 0.3419, 0.5868], ["N", 0.6711, 0.673, 0.5869], ["N", 0.8386, 0.0076, 0.586], ["N", 0.6687, 0.1687, 0.5862], ["N", 0.837, 0.5015, 0.5865], ["N", 0.0045, 0.8417, 0.5863], ["N", 0.0062, 0.3417, 0.5867], ["Ga", 0.1665, 0.6674, 0.5454], ["Ga", 0.3331, 0.9989, 0.5449], ["Ga", 0.1682, 0.1664, 0.5433], ["Ga", 0.3366, 0.502, 0.5442], ["Ga", 0.5005, 0.8332, 0.5456], ["Ga", 0.5027, 0.3359, 0.5452], ["Ga", 0.6667, 0.6673, 0.5452], ["Ga", 0.8333, 0.0003, 0.5445], ["Ga", 0.6659, 0.1672, 0.5449], ["Ga", 0.8332, 0.4993, 0.5451], ["Ga", 0.001, 0.8341, 0.5448], ["Ga", 0.9996, 0.3352, 0.5442], ["N", 0.0, 0.5, 0.531], ["N", 0.1667, 0.8333, 0.531], ["N", 0.0, 0.0, 0.531], ["N", 0.1667, 0.3333, 0.531], ["N", 0.3333, 0.6667, 0.531], ["N", 0.3333, 0.1667, 0.531], ["N", 0.5, 0.5, 0.531], ["N", 0.6667, 0.8333, 0.531], ["N", 0.5, 0.0, 0.531], ["N", 0.6667, 0.3333, 0.531], ["N", 0.8333, 0.6667, 0.531], ["N", 0.8333, 0.1667, 0.531], ["Ga", 0.0, 0.5, 0.4891], ["Ga", 0.1667, 0.8333, 0.4891], ["Ga", 0.0, 0.0, 0.4891], ["Ga", 0.1667, 0.3333, 0.4891], ["Ga", 0.3333, 0.6667, 0.4891], ["Ga", 0.3333, 0.1667, 0.4891], ["Ga", 0.5, 0.5, 0.4891], ["Ga", 0.6667, 0.8333, 0.4891], ["Ga", 0.5, 0.0, 0.4891], ["Ga", 0.6667, 0.3333, 0.4891], ["Ga", 0.8333, 0.6667, 0.4891], ["Ga", 0.8333, 0.1667, 0.4891], ["N", 0.1667, 0.6667, 0.4754], ["N", 0.3333, 1.0, 0.4754], ["N", 0.1667, 0.1667, 0.4754], ["N", 0.3333, 0.5, 0.4754], ["N", 0.5, 0.8333, 0.4754], ["N", 0.5, 0.3333, 0.4754], ["N", 0.6667, 0.6667, 0.4754], ["N", 0.8333, 1.0, 0.4754], ["N", 0.6667, 0.1667, 0.4754], ["N", 0.8333, 0.5, 0.4754], ["N", 0.0, 0.8333, 0.4754], ["N", 1.0, 0.3333, 0.4754], ["Ga", 0.1667, 0.6667, 0.4335], ["Ga", 0.3333, 1.0, 0.4335], ["Ga", 0.1667, 0.1667, 0.4335], ["Ga", 0.3333, 0.5, 0.4335], ["Ga", 0.5, 0.8333, 0.4335], ["Ga", 0.5, 0.3333, 0.4335], ["Ga", 0.6667, 0.6667, 0.4335], ["Ga", 0.8333, 1.0, 0.4335], ["Ga", 0.6667, 0.1667, 0.4335], ["Ga", 0.8333, 0.5, 0.4335], ["Ga", 0.0, 0.8333, 0.4335], ["Ga", 1.0, 0.3333, 0.4335], ["N", 0.0, 0.5, 0.4199], ["N", 0.1667, 0.8333, 0.4199], ["N", 0.0, 0.0, 0.4199], ["N", 0.1667, 0.3333, 0.4199], ["N", 0.3333, 0.6667, 0.4199], ["N", 0.3333, 0.1667, 0.4199], ["N", 0.5, 0.5, 0.4199], ["N", 0.6667, 0.8333, 0.4199], ["N", 0.5, 0.0, 0.4199], ["N", 0.6667, 0.3333, 0.4199], ["N", 0.8333, 0.6667, 0.4199], ["N", 0.8333, 0.1667, 0.4199], ["Ga", 0.0, 0.5, 0.378], ["Ga", 0.1667, 0.8333, 0.378], ["Ga", 0.0, 0.0, 0.378], ["Ga", 0.1667, 0.3333, 0.378], ["Ga", 0.3333, 0.6667, 0.378], ["Ga", 0.3333, 0.1667, 0.378], ["Ga", 0.5, 0.5, 0.378], ["Ga", 0.6667, 0.8333, 0.378], ["Ga", 0.5, 0.0, 0.378], ["Ga", 0.6667, 0.3333, 0.378], ["Ga", 0.8333, 0.6667, 0.378], ["Ga", 0.8333, 0.1667, 0.378], ["N", 0.1667, 0.6667, 0.3643], ["N", 0.3333, 1.0, 0.3643], ["N", 0.1667, 0.1667, 0.3643], ["N", 0.3333, 0.5, 0.3643], ["N", 0.5, 0.8333, 0.3643], ["N", 0.5, 0.3333, 0.3643], ["N", 0.6667, 0.6667, 0.3643], ["N", 0.8333, 1.0, 0.3643], ["N", 0.6667, 0.1667, 0.3643], ["N", 0.8333, 0.5, 0.3643], ["N", 0.0, 0.8333, 0.3643], ["N", 1.0, 0.3333, 0.3643], ["H", 0.3333, 1.0, 0.3425], ["H", 0.1667, 0.1667, 0.3425], ["H", 0.3333, 0.5, 0.3425], ["H", 0.5, 0.8333, 0.3425], ["H", 0.6667, 0.6667, 0.3425], ["H", 0.6667, 0.1667, 0.3425], ["H", 0.8333, 0.5, 0.3425], ["H", 0.0, 0.8333, 0.3425], ["H", 1.0, 0.3333, 0.3425], ["Ga", 0.9946, 0.4948, 0.0095], ["Ga", 0.1634, 0.8327, 0.9983], ["Ga", 0.993, 0.9958, 0.9988], ["Ga", 0.1578, 0.3297, 0.9985], ["Ga", 0.3338, 0.6653, 0.0002], ["Ga", 0.327, 0.163, 0.9992], ["Ga", 0.4972, 0.4955, 0.0005], ["Ga", 0.6614, 0.8306, 0.9995], ["Ga", 0.4982, 0.9976, 0.9985], ["Ga", 0.6596, 0.3243, 0.0017], ["Ga", 0.8268, 0.6634, 0.9991], ["Ga", 0.8269, 0.1609, 0.9996], ["N", 0.1636, 0.6648, 0.0134], ["N", 0.3311, 0.9972, 0.0128], ["N", 0.1593, 0.1628, 0.0134], ["N", 0.3294, 0.4963, 0.0132], ["N", 0.4972, 0.8325, 0.014], ["N", 0.4948, 0.3279, 0.0143], ["N", 0.662, 0.6637, 0.0138], ["N", 0.8287, 0.9951, 0.0138], ["N", 0.6619, 0.161, 0.0147], ["N", 0.8273, 0.4971, 0.014], ["N", 0.9948, 0.8291, 0.0128], ["N", 0.9936, 0.3278, 0.0152], ["Ga", 0.1691, 0.6695, 0.056], ["Ga", 0.3341, 0.0004, 0.0546], ["Ga", 0.1655, 0.1658, 0.0548], ["Ga", 0.3328, 0.4992, 0.055], ["Ga", 0.5007, 0.8344, 0.0553], ["Ga", 0.4983, 0.3322, 0.0556], ["Ga", 0.6658, 0.6668, 0.0552], ["Ga", 0.833, 0.999, 0.0551], ["Ga", 0.6658, 0.165, 0.0556], ["Ga", 0.8301, 0.5001, 0.0565], ["Ga", 0.9994, 0.8335, 0.0547], ["Ga", 0.9996, 0.3298, 0.0567], ["N", 0.0, 0.5, 0.0693], ["N", 0.1667, 0.8333, 0.0693], ["N", 0.0, 0.0, 0.0693], ["N", 0.1667, 0.3333, 0.0693], ["N", 0.3333, 0.6667, 0.0693], ["N", 0.3333, 0.1667, 0.0693], ["N", 0.5, 0.5, 0.0693], ["N", 0.6667, 0.8333, 0.0693], ["N", 0.5, 0.0, 0.0693], ["N", 0.6667, 0.3333, 0.0693], ["N", 0.8333, 0.6667, 0.0693], ["N", 0.8333, 0.1667, 0.0693], ["Ga", 0.0, 0.5, 0.1111], ["Ga", 0.1667, 0.8333, 0.1111], ["Ga", 0.0, 0.0, 0.1111], ["Ga", 0.1667, 0.3333, 0.1111], ["Ga", 0.3333, 0.6667, 0.1111], ["Ga", 0.3333, 0.1667, 0.1111], ["Ga", 0.5, 0.5, 0.1111], ["Ga", 0.6667, 0.8333, 0.1111], ["Ga", 0.5, 0.0, 0.1111], ["Ga", 0.6667, 0.3333, 0.1111], ["Ga", 0.8333, 0.6667, 0.1111], ["Ga", 0.8333, 0.1667, 0.1111], ["N", 0.1667, 0.6667, 0.1248], ["N", 0.3333, 1.0, 0.1248], ["N", 0.1667, 0.1667, 0.1248], ["N", 0.3333, 0.5, 0.1248], ["N", 0.5, 0.8333, 0.1248], ["N", 0.5, 0.3333, 0.1248], ["N", 0.6667, 0.6667, 0.1248], ["N", 0.8333, 1.0, 0.1248], ["N", 0.6667, 0.1667, 0.1248], ["N", 0.8333, 0.5, 0.1248], ["N", 0.0, 0.8333, 0.1248], ["N", 1.0, 0.3333, 0.1248], ["Ga", 0.1667, 0.6667, 0.1667], ["Ga", 0.3333, 1.0, 0.1667], ["Ga", 0.1667, 0.1667, 0.1667], ["Ga", 0.3333, 0.5, 0.1667], ["Ga", 0.5, 0.8333, 0.1667], ["Ga", 0.5, 0.3333, 0.1667], ["Ga", 0.6667, 0.6667, 0.1667], ["Ga", 0.8333, 1.0, 0.1667], ["Ga", 0.6667, 0.1667, 0.1667], ["Ga", 0.8333, 0.5, 0.1667], ["Ga", 0.0, 0.8333, 0.1667], ["Ga", 1.0, 0.3333, 0.1667], ["N", 0.0, 0.5, 0.1804], ["N", 0.1667, 0.8333, 0.1804], ["N", 0.0, 0.0, 0.1804], ["N", 0.1667, 0.3333, 0.1804], ["N", 0.3333, 0.6667, 0.1804], ["N", 0.3333, 0.1667, 0.1804], ["N", 0.5, 0.5, 0.1804], ["N", 0.6667, 0.8333, 0.1804], ["N", 0.5, 0.0, 0.1804], ["N", 0.6667, 0.3333, 0.1804], ["N", 0.8333, 0.6667, 0.1804], ["N", 0.8333, 0.1667, 0.1804], ["Ga", 0.0, 0.5, 0.2222], ["Ga", 0.1667, 0.8333, 0.2222], ["Ga", 0.0, 0.0, 0.2222], ["Ga", 0.1667, 0.3333, 0.2222], ["Ga", 0.3333, 0.6667, 0.2222], ["Ga", 0.3333, 0.1667, 0.2222], ["Ga", 0.5, 0.5, 0.2222], ["Ga", 0.6667, 0.8333, 0.2222], ["Ga", 0.5, 0.0, 0.2222], ["Ga", 0.6667, 0.3333, 0.2222], ["Ga", 0.8333, 0.6667, 0.2222], ["Ga", 0.8333, 0.1667, 0.2222], ["N", 0.1667, 0.6667, 0.2359], ["N", 0.3333, 1.0, 0.2359], ["N", 0.1667, 0.1667, 0.2359], ["N", 0.3333, 0.5, 0.2359], ["N", 0.5, 0.8333, 0.2359], ["N", 0.5, 0.3333, 0.2359], ["N", 0.6667, 0.6667, 0.2359], ["N", 0.8333, 1.0, 0.2359], ["N", 0.6667, 0.1667, 0.2359], ["N", 0.8333, 0.5, 0.2359], ["N", 0.0, 0.8333, 0.2359], ["N", 1.0, 0.3333, 0.2359], ["H", 0.3333, 1.0, 0.2578], ["H", 0.1667, 0.1667, 0.2578], ["H", 0.3333, 0.5, 0.2578], ["H", 0.5, 0.8333, 0.2578], ["H", 0.6667, 0.6667, 0.2578], ["H", 0.6667, 0.1667, 0.2578], ["H", 0.8333, 0.5, 0.2578], ["H", 0.0, 0.8333, 0.2578], ["H", 1.0, 0.3333, 0.2578], ["Zr", 0.4758, 0.8233, 0.9336], ["Zr", 0.4657, 0.7771, 0.7193], ["O", 0.8387, 0.9721, 0.9082], ["Zr", 0.9968, 0.6865, 0.6662], ["N", 0.3129, 0.7868, 0.7446], ["N", 0.1665, 0.175, 0.9137], ["O", 0.8426, 0.7106, 0.6909], ["N", 0.1973, 0.6926, 0.8238], ["Zr", 0.3534, 0.5337, 0.668], ["Zr", 0.687, 0.9154, 0.8761], ["O", 0.1501, 0.9671, 0.8031], ["O", 0.9762, 0.5069, 0.6414], ["O", 0.9068, 0.2542, 0.9063], ["O", 0.2805, 0.592, 0.6368], ["O", 0.3331, 0.5071, 0.911], ["O", 0.8391, 0.6714, 0.6375], ["Zr", 0.1829, 0.6, 0.8619], ["O", 0.7308, 0.8731, 0.6414], ["O", 0.8428, 0.7768, 0.7451], ["N", 0.282, 0.0076, 0.8994], ["Ba", 0.1066, 0.5719, 0.9356], ["O", 0.8639, 0.0428, 0.8505], ["O", 0.5316, 0.9107, 0.8481], ["Zr", 0.6464, 0.4584, 0.9358], ["Zr", 0.6921, 0.1751, 0.9352], ["O", 0.1694, 0.149, 0.8504], ["O", 0.1868, 0.9709, 0.7503], ["O", 0.6646, 0.3163, 0.9625], ["O", 0.6424, 0.5456, 0.7857], ["N", 0.5959, 0.0134, 0.9032], ["Zr", 0.0075, 0.9954, 0.8271], ["O", 0.3663, 0.2934, 0.796], ["Zr", 0.5017, 0.144, 0.6642], ["O", 0.6751, 0.3123, 0.6415], ["Zr", 0.1992, 0.8154, 0.7868], ["Zr", 0.6886, 0.6879, 0.6616], ["O", 0.0142, 0.5934, 0.884], ["N", 0.7116, 0.6167, 0.9049], ["O", 0.0405, 0.6418, 0.7647], ["N", 0.3353, 0.1051, 0.6911], ["O", 0.2866, 0.6226, 0.6998], ["Zr", 0.0071, 0.89, 0.7201], ["O", 0.8374, 0.8658, 0.7999], ["O", 0.7736, 0.2744, 0.7584], ["N", 0.1351, 0.3317, 0.959], ["O", 0.0815, 0.1809, 0.8005], ["Zr", 0.8982, 0.6849, 0.8809], ["N", 0.8284, 0.1626, 0.9603], ["Ba", 0.5536, 0.1712, 0.801], ["O", 0.9269, 0.8018, 0.8455], ["Zr", 0.433, 0.4846, 0.7734], ["O", 0.4956, 0.4658, 0.9614], ["O", 0.0115, 0.0138, 0.687], ["O", 0.4088, 0.3991, 0.8554], ["O", 0.3023, 0.1594, 0.9604], ["Zr", 0.6719, 0.3384, 0.8667], ["O", 0.0395, 0.0858, 0.6353], ["O", 0.3244, 0.7673, 0.9009], ["Zr", 0.2465, 0.3451, 0.8294], ["Zr", 0.1621, 0.9859, 0.9337], ["Zr", 0.4943, 0.5607, 0.8853], ["O", 0.6473, 0.8165, 0.9602], ["O", 0.4993, 0.1159, 0.7458], ["Zr", 0.1316, 0.6262, 0.7257], ["O", 0.1575, 0.8319, 0.9595], ["O", 0.2866, 0.3317, 0.7464], ["N", 0.5149, 0.5292, 0.6431], ["N", 0.7864, 0.2826, 0.8433], ["N", 0.1044, 0.3946, 0.8479], ["O", 0.8543, 0.1956, 0.6381], ["O", 0.9466, 0.5108, 0.6955], ["O", 0.3754, 0.6262, 0.8553], ["O", 0.3379, 0.6871, 0.9616], ["Zr", 0.8467, 0.3372, 0.6692], ["O", 0.4715, 0.3649, 0.9074], ["Zr", 0.3346, 0.9713, 0.7221], ["O", 0.6642, 0.9419, 0.7424], ["O", 0.4993, 0.003, 0.6394], ["Zr", 0.7228, 0.6765, 0.8224], ["Zr", 0.6812, 0.1364, 0.7285], ["O", 0.3033, 0.5061, 0.7988], ["Zr", 0.1974, 0.1467, 0.7709], ["N", 0.4812, 0.1693, 0.8595], ["Ba", 0.9993, 0.4112, 0.7923], ["Zr", 0.8798, 0.0594, 0.6623], ["Zr", 0.7046, 0.811, 0.7646], ["Zr", 0.4274, 0.9753, 0.8787], ["O", 0.6688, 0.2591, 0.695], ["O", 0.5855, 0.7605, 0.9073], ["O", 0.5452, 0.6977, 0.6874], ["Zr", 0.3027, 0.3453, 0.9383], ["O", 0.3633, 0.1815, 0.6371], ["O", 0.6459, 0.7293, 0.8554], ["N", 0.8804, 0.1898, 0.6955], ["O", 0.5678, 0.7213, 0.7994], ["O", 0.0391, 0.0936, 0.7411], ["Zr", 0.9788, 0.1564, 0.934], ["Ba", 0.7665, 0.508, 0.7368], ["Zr", 0.7851, 0.7976, 0.9323], ["O", 0.502, 0.965, 0.7005], ["O", 0.0835, 0.4236, 0.7382], ["Zr", 0.319, 0.1925, 0.8812], ["O", 0.9769, 0.8248, 0.9125], ["N", 0.1151, 0.7947, 0.7044], ["Zr", 0.422, 0.755, 0.8194], ["N", 0.2139, 0.3228, 0.6807], ["O", 0.4039, 0.9043, 0.7967], ["O", 0.7173, 0.3491, 0.9094], ["O", 0.9716, 0.9787, 0.9585], ["O", 0.5246, 0.6537, 0.7447], ["Zr", 0.92, 0.243, 0.8636], ["O", 0.5205, 0.0018, 0.9588], ["Zr", 0.2107, 0.1455, 0.6664], ["O", 0.7947, 0.6386, 0.96], ["O", 0.1386, 0.8292, 0.6403], ["O", 0.7382, 0.5335, 0.8485], ["Zr", 0.088, 0.2714, 0.7178]]}, "definitions": "The barrier for holes is the channel's valence edge less the insulator's, and that for electrons is the insulator's conduction edge less the channel's. By our own rule, the glass's valence edge passes over one filled level for every 20 anions, which in oxides usually puts it 0.2 to 0.7 eV under the highest, and with nitrogen can put it further. Its conduction edge passes over up to as many empty levels that are spread over fewer than ten atoms.", "run_times": ["r²SCAN and HSE06 on the channel's crystal (4 atoms): 11 s on 16 vCPUs (Intel Xeon).", "melt, quench and vibrations of the glass with PET-MAD, 6 runs (101 atoms): 837 to 1,061 s each on 4 vCPUs (Intel Xeon).", "r²SCAN relaxation of the glass in the DFT code, 6 runs (101 atoms): 214 to 710 s each on 16 vCPUs (Intel Xeon).", "levels of the glass in the DFT code, once with HSE06 and twice with dielectric-dependent PBE0, 6 runs (101 atoms): 365 to 1,141 s each on 16 vCPUs (Intel Xeon).", "melt and quench of the insulator on the channel with PET-MAD, 10 runs (285 atoms): 1,297 to 2,014 s each on 16 vCPUs (AMD EPYC).", "r²SCAN relaxation of the stack in the DFT code, 10 runs (375 atoms): 410 to 1,495 s each on 16 vCPUs (Intel Xeon)."]}